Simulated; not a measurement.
{"formula": "Ce2Ni3PtSi4", "space_group": "P-4m2", "property": "relaxed structure and formation energy", "method": {"name": "r²SCAN", "program": "dft", "known_error": "On alloys and other crystals with few anions or none in our tests, it missed measured formation enthalpies by 0.05 eV per atom and volumes by 1.5% on average. Its competing phases and elements may have used any of our builds. Put on one zero, their energies agreed within 0.13 meV per atom in nine of ten, but about one magnetic run in fifty ended in another state."}, "notes": ["A learned potential took the relaxation's first steps, and DFT finished it. No distortion of lower symmetry was looked for, except any that an order of spins or orbitals brings, so the crystal may be unstable against one.", "The values with spin–orbit coupling rest on a further run, with no atom moved and the spins started along c. All the others leave it out.", "The hull is built from a list of measured and predicted phases of these elements, in the same method. Most of those were relaxed by a learned potential and then loosely by DFT, which in a few left the potential's cell as it was.", "In our tests the cohesive energies of 22 transition metals missed by 0.4 eV per atom on average, and a compound carries its elements' errors in proportion.", "The states at the Fermi level are averaged over about 0.1 eV.", "A label such as Ni1 counts that element's sites, in the structure's order.", "The formation energy is relative to fcc Ce, ferromagnetic fcc Ni, fcc Pt and diamond Si.", "Our list of phases has no other structure of this formula, so none was compared.", "r²SCAN leaves the 4f electron of trivalent Ce at the Fermi level, which can make an insulator a metal. A partly filled 4f shell has several states in r²SCAN, and a calculation can end in one that is up to 0.1 eV per atom above the lowest.", "The moment on Ce is the spin alone, without the orbital moment, which opposes the spin and is usually larger."], "caution": "Some of these results are doubtful; see the notes after them.", "values": {"formation_energy_eV_per_atom": -0.909, "energy_above_hull_meV_per_atom": 2, "cohesive_energy_eV_per_atom": 5.53, "band_gap_eV": 0.0, "states_at_fermi_level_per_eV_per_atom": 0.69, "unenhanced_sommerfeld_coefficient_mJ_per_K2_per_mol_of_atoms": 1.64, "density_g_per_cm3": 8.05, "volume_Å3_per_atom": 15.76, "magnetic_order": "antiferromagnetic", "kind_of_order_is_decided_in_this_method": true, "net_moment_μB_per_formula_unit": 0.0, "formation_energy_with_spin_orbit_eV_per_atom": -0.912, "band_gap_with_spin_orbit_eV": 0.0, "states_at_fermi_level_with_spin_orbit_per_eV_per_atom": 0.58, "dimensions_of_bonding": 3, "is_polar": false, "nearest_neighbours_Å": {"Ni–Si": 2.33, "Pt–Si": 2.42, "Ce–Si": 3.08}, "neighbours": {"Ce": "8 Si (4 at 3.08 and 4 at 3.09 Å), 6 Ni (4 at 3.09 and 2 at 3.21 Å) and 2 Pt at 3.21 Å", "Ni1": "4 Si at 2.42 Å, 4 Pt at 2.86 Å and 4 Ce at 3.21 Å", "Ni2": "5 Si at 2.33 Å and 4 Ce at 3.09 Å", "Pt": "4 Si at 2.42 Å, 4 Ni at 2.86 Å and 4 Ce at 3.21 Å", "Si1 and Si2": "4 Ni at 2.33 Å, 4 Si at 2.86 Å and 4 Ce at 3.08 Å", "Si3": "3 Ni (1 at 2.33 and 2 at 2.42 Å), 2 Pt at 2.42 Å and 4 Ce at 3.09 Å"}, "shortest_distances_of_other_pairs_Å": {"Ni–Ni": 3.67}, "lowest_mixture_of_other_formulas": [{"formula": "CeNi2Si2", "space_group": "P4/nmm", "share_of_atoms": 0.75, "formation_energy_eV_per_atom": -0.823, "structure_is_by_analogy": true}, {"formula": "CePt2Si2", "space_group": "P4/nmm", "share_of_atoms": 0.25, "formation_energy_eV_per_atom": -1.177, "structure_is_from": "the Materials Project"}], "energy_above_that_mixture_meV_per_atom": 2}, "structure": {"cell": {"a": 4.044, "c": 9.635}, "sites": [["Ce", "2g", 0, 0.5, 0.2585], ["Ni", "1a", 0, 0, 0], ["Ni", "2g", 0, 0.5, 0.6197], ["Pt", "1b", 0.5, 0.5, 0], ["Si", "1c", 0.5, 0.5, 0.5], ["Si", "1d", 0, 0, 0.5], ["Si", "2g", 0, 0.5, 0.8618]], "relaxed_in": "r²SCAN", "before_relaxation": {"source": "a calculated one from the Alexandria database", "space_group": "P-4m2", "cell": {"a": 4.054, "c": 9.667}, "sites": [["Ce", "2g", 0, 0.5, 0.2576], ["Ni", "1a", 0, 0, 0], ["Ni", "2g", 0, 0.5, 0.6202], ["Pt", "1b", 0.5, 0.5, 0], ["Si", "1c", 0.5, 0.5, 0.5], ["Si", "1d", 0, 0, 0.5], ["Si", "2g", 0, 0.5, 0.8605]]}}, "notes_on_the_results": {"notes": ["The CeNi₂Si₂ in the mixture lies 16 meV per atom below a measured form, which is in space group I4/mmm (COD 1526699).", "The relaxed crystal is itself among the listed phases, one from Alexandria.", "DFT often gives a metal weak moments that the real one lacks, so this one's may not be real."]}, "run_times": {"relaxation_and_ground_state": ["The learned potential PET-OMat, first guess at the structure, which DFT may not use (10 atoms): 15 s on 4 vCPUs (Intel Xeon).", "r²SCAN single point, 6 runs (10 atoms): from 18 s (64 k-points, spin-polarised) to 47 s (288 k-points, spin-polarised, light settings) on 4 vCPUs (Intel Xeon), summing to 3.5 min.", "r²SCAN single point, 6 runs (spin-polarised): from 30 s (10 atoms, 576 k-points) to 10 min (40 atoms, 144 k-points) on 16 vCPUs (Intel Xeon), summing to 20 min.", "r²SCAN relaxation, 3 runs (spin-polarised): from 35 s (10 atoms, 256 k-points, 4 steps) to 14 min (40 atoms, 144 k-points, 5 steps) on 16 vCPUs (Intel Xeon), summing to 21 min.", "r²SCAN single point, 3 runs (20 atoms, spin-polarised, light settings): from 2.4 min (147 k-points) to 3.6 min (144 k-points) on 16 vCPUs (Intel Xeon), summing to 9.4 min.", "r²SCAN single point with band energies (40 atoms, 144 k-points, bands at 77 k-points, spin-polarised): 10 min on 16 vCPUs (Intel Xeon).", "r²SCAN single point with density of states (40 atoms, 49 k-points, 392-point k-mesh for the density of states, spin-polarised): 4.8 min on 16 vCPUs (Intel Xeon).", "r²SCAN+SOC single point with density of states (40 atoms, 49 k-points, 392-point k-mesh for the density of states): 20 min on 16 vCPUs (Intel Xeon).", "Together these used 23 vCPU-hours."]}}